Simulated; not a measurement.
{"formula": "RhSnS", "space_group": "P2_1/c", "property": "point defect", "of": {"defect": "Se on S's site"}, "method": {"name": "HSE06 supercell at one k-point, with the atoms held where r²SCAN left them after a search in PBEsol, and corrected for its size", "program": "VASP 6.6.1, with our DFT code for the band gap and the permittivities, and pydefect 0.10.1 for the correction", "known_error": "This sort of defect wasn't checked systematically, but donors' levels deeper than 0.1 eV were 0.3 eV from measured ones on average, and anion vacancies' 0.5 eV."}, "notes": ["Charges from +2 to −2 were calculated, in a supercell of 72 atoms whose images lie 11.7 Å apart. There, at one mean-value k-point, away from Γ, VASP relaxed 15 defect structures with PBEsol, and then, with r²SCAN, the best at each charge that the defect held. A relaxation stops, often at its first step in the second functional, once it is predicted to gain under 4 meV more in the first or 8 meV in the second, and that gain is counted. One that runs out of steps may have up to 50 meV left. The size correction (after Kumagai and Oba) uses a static permittivity of 30 to 41 by axis.", "VASP then ran HSE06 on one of the defect's structures and on the perfect cell, with the atoms held. Those are the states that were stable in r²SCAN or might become so, and the hybrid hasn't tested any other charge. The valence-band top is the perfect cell's highest level, moved by r²SCAN's step from its k-point to the true top, and the gap of 0.6 eV is HSE06's by our DFT code. These values leave out spin–orbit coupling, which hardly changes the ground state's gap.", "An electron that might trap itself beside it wasn't sought. Only the nearest neighbours are listed, so longer bonds may be left out."], "caution": "The crystal's structure or ground state is in some doubt; see the notes after the results.", "values": {"host_band_gap_eV": 0.55, "stable_charges": [0], "transition_levels": []}, "structure": {"cell": {"a": 6.234, "b": 6.208, "c": 6.264, "beta": 111.93}, "sites": [["Rh", "4e", 0.2024, 0.0128, 0.1945], ["Sn", "4e", 0.3516, 0.6319, 0.1272], ["S", "4e", 0.1499, 0.1313, 0.8186]], "relaxed_in": "r²SCAN", "starting_structure": "a calculated one from the Alexandria database"}, "ground_state": {"method": "r²SCAN", "program": "our DFT code", "energy_above_hull_meV_per_atom": 0, "magnetic_order": "none"}, "notes_on_the_results": {"notes": ["The defect is neutral at every Fermi level, with no level found in the gap. No positive state was found to be stable in the gap. No negative state was found to be stable in the gap.", "Counting from the valence-band top, the study from r²SCAN's energies, in the same gap, has no level in the gap.", "At a charge of 0, it has 3 Rh at 2.43 to 2.47 Å and 1 Sn at 2.68 Å, where S had 3 Rh at 2.34 to 2.41 Å and 1 Sn at 2.61 Å.", "The remaining notes are on the crystal's structure and ground state.", "In r²SCAN, a gap as narrow as this crystal's is often half the real one, or less."]}, "run_times": {"this_property": ["Our DFT code, r²SCAN single point (12 atoms, 40 k-points): 14 s on 4 vCPUs (Intel Xeon Platinum 8175M).", "Our DFT code, HSE06 single point with band energies, 2 runs (12 atoms, 72 k-points): 3.5 min (bands at 5 k-points) and 3.7 min (bands at 7 k-points) on 16 vCPUs.", "Our DFT code, HSE06 single point (12 atoms, 72 k-points): 1.9 min on 16 vCPUs (AMD EPYC).", "Our DFT code, r²SCAN single point with band energies (12 atoms, 90 k-points, bands at 4 k-points): 6 s on 16 vCPUs (AMD EPYC).", "Our DFT code, r²SCAN DFPT Γ-point phonons, permittivity and Born charges with their ground state (12 atoms, 180 k-points, 8×8×8 k-mesh for the density and further k-points of its own for the field's response): 4.0 min on 16 vCPUs (AMD EPYC).", "pydefect, finite-size charge corrections, 12 runs: 2 to 3 s each on 4 vCPUs (AMD EPYC), summing to 28 s.", "Its runs, timed or not, include those on the perfect crystal, and the semilocal search for the defect's structures."]}}